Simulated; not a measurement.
{"formula": "CuBr", "space_group": "F-43m", "property": "relaxed structure and ground state", "method": {"name": "r²SCANh", "program": "dft", "in_general": "The crystal is relaxed with density functional theory in a plane-wave PAW code, using r²SCANh, a hybrid of r²SCAN with a tenth of exact exchange, with spin. DFT starts from a learned potential's guess (PET-MAD or PET-OMat) where that lies near the starting structure, and from the starting structure too where the guess goes far. A few collinear magnetic orders are tried wherever a moment survives, and the relaxation keeps the starting symmetry unless such an order lowers it. All this is at 0 K, for perfectly ordered crystals, without zero-point energy, spin–orbit coupling, a Hubbard U or long-range dispersion forces. Here r²SCAN relaxes each crystal first and searches its magnetic orders. r²SCANh then relaxes it again on a coarser k-mesh, and its energy is corrected to the usual mesh by the change that r²SCAN shows between the two. That leaves an error of about 2 meV per atom in an insulator, and up to 20 in a metal. Where both functionals give a crystal no moments and a gap of over 0.15 eV, and r²SCAN shows that the coarser mesh displaces its structure, that is corrected in the same way."}, "values": {"volume_Å3_per_atom": 22.79, "density_g_per_cm3": 5.23, "formation_energy_eV_per_atom": -0.442, "band_gap_eV": 1.79, "least_direct_gap_eV": 1.79, "magnetic_order": "none"}, "structure": {"cell": {"a": 5.67}, "sites": [["Cu", "4a", 0, 0, 0], ["Br", "4c", 0.25, 0.25, 0.25]], "relaxed_in": "r²SCANh", "starting_structure": "a measured one from the Crystallography Open Database", "before_relaxation": {"space_group": "F-43m", "cell": {"a": 5.695}, "sites": [["Cu", "4a", 0, 0, 0], ["Br", "4c", 0.25, 0.25, 0.25]]}}, "measured": ["Measured at an unlisted temperature: a = 5.695 Å (Hull and Keen, Physical Review B, 1994; COD 9013929). The relaxed volume is 1.3% smaller."], "notes_on_the_results": {"notes": ["Relaxed CuBr: space group F-43m, 2 atoms in the primitive cell, 22.79 Å³ per atom, 5.23 g/cm³", "Neighbours: Cu has 4 Br at 2.46 Å [CuBr₄ tetrahedron]. Br has 4 Cu at 2.46 Å.", "Formation energy: −0.442 eV per atom, from fcc Cu (space group Fm-3m) and solid Br₂ (space group Cmce).", "Magnetism: no moments. No lower state with moments came from a search in r²SCAN, or from a start with high spins in r²SCANh.", "r²SCAN had relaxed the crystal to 22.61 Å³ per atom.", "Band gap (r²SCANh): 1.79 eV, direct, at Γ. On this structure r²SCAN's gap is 0.89 eV, and direct."]}, "run_times": {"this_calculation": ["r²SCAN single point, 8 runs: from 1 s (2 atoms, 7×7×7 k-mesh, light settings) to 14 s (4 atoms, 256 k-points, spin-polarised, light settings) on 4 vCPUs (Intel Xeon), summing to 32 s.", "r²SCAN relaxation (2 atoms, 432 k-points, 4 steps): 5 s on 4 vCPUs (Intel Xeon).", "r²SCANh single point, 5 runs (2 atoms): from 4 s (6×6×6 k-mesh) to 9 s (6×6×6 k-mesh, spin-polarised) on 16 vCPUs (Intel Xeon), summing to 33 s.", "PBEsol+U single point (2 atoms, 4×4×4 k-mesh, spin-polarised): 2 s on 4 vCPUs (Intel Xeon).", "r²SCANh relaxation (2 atoms, 6×6×6 k-mesh, 4 steps): 12 s on 16 vCPUs (Intel Xeon).", "r²SCAN single point with band energies, 2 runs (2 atoms, 8×8×8 k-mesh): 4 s (bands at 2 k-points) and 8 s (bands at 96 k-points) on 4 vCPUs (Intel Xeon).", "Together these used 15 vCPU-minutes."]}}